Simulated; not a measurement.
{"formula": "Ac2ZnFeO6", "space_group": "C2/m", "property": "band gap", "method": {"name": "HSE06, without phonons or spin–orbit coupling", "program": "dft", "known_error": "In our tests HSE06 and r²SCAN disagreed on which magnets are half-metals, as on Co₂MnSi and Co₂FeSi, and we have no test of one spin's gap against measurement."}, "notes": ["HSE06 exaggerates a metal's splitting of the spins, and can make a half-metal of one that really has no such gap, or no moments.", "The calculation keeps the crystal's symmetry, so it could miss a gap that needs orbitals or charges to order, or atoms to pair.", "The remaining notes are on the crystal's structure and ground state.", "r²SCAN+U can choose the wrong magnetic order, or give one to a crystal that really has none."], "caution": "The crystal's structure or ground state is in some doubt; see the notes after the results.", "values": {"band_gap_eV": 0.0, "gap_of_one_spin_eV": 3.6, "sizes_of_the_largest_moments_within_atomic_spheres_μB": {"Fe": 3.62}}, "structure": {"cell": {"a": 9.72, "b": 5.599, "c": 5.644, "beta": 125.45}, "sites": [["Zn", "2a", 0, 0, 0], ["Fe", "2d", 0, 0.5, 0.5], ["Ac", "4i", 0.25, 0, 0.7488], ["O", "4i", 0.256, 0, 0.2137], ["O", "8j", 0.022, 0.2552, 0.2783]], "relaxed_in": "r²SCAN+U (U = 2.5 eV on Fe)", "starting_structure": "a calculated one from the Alexandria database"}, "ground_state": {"method": "r²SCAN+U", "program": "dft", "energy_above_hull_meV_per_atom": 0, "band_gap_eV": 0.0, "band_gap_with_spin_orbit_eV": 0.0, "magnetic_order": "ferromagnetic"}, "notes_on_the_results": {"notes": ["It is a half-metal in HSE06: the minority spin has a gap of 3.60 eV, with the Fermi level about 1.3 eV above the gap's lower edge.", "In r²SCAN+U it is a half-metal too.", "The remaining notes are on the crystal's structure and ground state.", "The crystal comes out as a metal with its U, which suits insulators: a U favours moments, and an order of charges or orbitals that would open a gap can be missed."]}, "run_times": {"this_property": ["HSE06 single point with band energies, 2 runs (10 atoms, 5×5×5 k-mesh, bands at 8 k-points, spin-polarised): 53 s to 2.2 min each on 16 vCPUs.", "PBEsol+U single point, 6 runs (10 atoms, 3×3×3 k-mesh, spin-polarised): 14 to 21 s each on 4 vCPUs (Intel Xeon), summing to 1.9 min.", "PBEsol+U search for the lowest filling of the orbitals (10 atoms, 3×3×3 k-mesh, spin-polarised, light settings): 68 s on 4 vCPUs (Intel Xeon).", "Together these used 62 vCPU-minutes."]}}